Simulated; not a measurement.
{"formula": "SiP2", "space_group": "Pa-3", "property": "the band gap as a Kohn–Sham gap plus an explicit derivative discontinuity", "method": {"name": "the GLLB-SC potential, starting from the crystal as relaxed in r²SCAN", "program": "GPAW 26.7.0", "run_in": "GLLB-SC", "in_general": "Kuisma and colleagues' potential (2010) models exact exchange, and jumps when an electron is added. It runs self-consistently on the ground state's structure, in any antiferromagnetic order, without spin–orbit coupling. Against measured gaps (Tran and Blaha's list, 2017), at measured cells, ours err by 0.35 eV without bias for 29 common s–p semiconductors. They average 0.8 eV too high for 19 wide-gap insulators, and 0.9 too low for four copper(I) compounds. GPAW gives the levels and the discontinuity, and our own scripts find the band edges. Any check in JDFTx uses pseudopotentials from an atomic solver of our own, since it can't read GPAW's files."}, "values": {"band_gap_in_GLLB-SC_in_eV": 0, "excess_of_the_least_direct_gap_over_the_band_gap_in_GLLB-SC_in_eV": null}, "structure": {"cell": {"a": 5.725}, "sites": [["Si", "4a", 0, 0, 0], ["P", "8c", 0.3914, 0.3914, 0.3914]], "relaxed_in": "r²SCAN", "starting_structure": "a measured one from the Crystallography Open Database"}, "notes_on_the_results": {"notes": ["Band gap in GLLB-SC, by GPAW, on the structure that r²SCAN gave: none, as the valence and conduction bands overlap, by at least 0.57 eV. The valence bands' top is at a point near k = (0.37, 0, 0), and the conduction bands' bottom at R. Here k is in the reciprocal axes of the conventional cell.", "With no gap between the Kohn–Sham levels, there is no derivative discontinuity to add.", "Band gap in r²SCAN itself, by our DFT code in the ground state: none, as the valence and conduction bands overlap, by at least 0.62 eV. The valence bands' top is at a point near k = (0.36, 0, 0), and the conduction bands' bottom at R."]}, "run_times": {"this_calculation": ["GPAW, GLLB-SC ground state and band-edge search (12 atoms, 128 k-points): 3.7 min on 16 vCPUs (Intel Xeon)."]}}